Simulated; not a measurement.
{"series": "A free film of monoclinic (P2₁/c) Hf0.5Zr0.5O2 with (100) faces, at its crystal's own lattice, bare", "what_changes": "the thickness", "about": "These values are gathered from the members' own records, and the series may have further members that aren't given here. A pair of members is compared in the methods that have both. The methods disagree on it if two put it in opposite orders, each by more than any stated margin, and it's otherwise too close to tell if one is within that margin. Signs are counted likewise. A percentage is null where the mean size is within the margin. Agreement between methods doesn't show that they're right.", "quantities": [{"quantity": "the mean surface energy of its two faces, in J/m²", "methods_and_checks": ["Single points, in VASP unless another code is named, on r²SCAN+rVV10 structures that the learned potential PET-MAD searched, at 0 K with static nuclei. One-shot HSE06 is HSE06's energy and levels on r²SCAN+rVV10's orbitals, without self-consistency. r²SCAN+rVV10's bare surface energies, as means over Wulff shapes, against 17 measured on oxides, nearly all by calorimetry on powders: 28% off on average (our mark is 25%), and 7 are too large in size; the changes between them are 79% off (mark 50%), and 37 of 49 go the right way. This missed our marks. The measurements disagree too: monoclinic ZrO2 has 3.45 J/m² by its heat of solution (Radha et al., 2009), and 1.93 by that of adsorbing water (Drazin and Castro, 2015). r²SCAN+rVV10's shifts of the outer atoms, against 18 from diffraction on TiO2, Al2O3, MgO and ZnO: 64% off on average (our mark is 40%), and 12 are too large in size; 16 of 18 have the right sign. This missed our marks. A search with twice the effort, from another seed, found a lower form, by over 0.02 J/m², in 0 of 40 bare films that keep their phase. The largest gain was 0.00 J/m², or 0% of their mean surface energy. The records give the forms so found, but a film with no such start may have missed as much."], "members": [{"member": "2 layers", "note": "A film that we count as having left this phase is 0.26 J/m² lower in r²SCAN+rVV10. Any faces with which it leaves its phase are passed over, so its faces needn't be those that it has at other thicknesses.", "r²SCAN+rVV10": 1.916, "r²SCAN": 1.705, "PBEsol": 1.568, "LDA": 1.786, "one-shot HSE06": 1.579, "HSE06": 1.576}, {"member": "3 layers", "note": "A film that we count as having left this phase is 0.61 J/m² lower in r²SCAN+rVV10. Any faces with which it leaves its phase are passed over, so its faces needn't be those that it has at other thicknesses. Its cut leaves two unlike faces.", "r²SCAN+rVV10": 2.418, "r²SCAN": 2.193, "PBEsol": 2.077, "LDA": 2.311, "one-shot HSE06": 2.072, "HSE06": 2.068}, {"member": "4 layers", "r²SCAN+rVV10": 2.054, "r²SCAN": 1.829, "PBEsol": 1.69, "LDA": 1.91, "one-shot HSE06": 1.711, "HSE06": 1.708}, {"member": "5 layers", "note": "Its cut leaves two unlike faces.", "r²SCAN+rVV10": 2.285, "r²SCAN": 2.052, "PBEsol": 1.921, "LDA": 2.175, "one-shot HSE06": 1.935, "HSE06": 1.931}, {"member": "6 layers", "r²SCAN+rVV10": 2.064, "r²SCAN": 1.836, "PBEsol": 1.697, "LDA": 1.917, "one-shot HSE06": 1.718, "HSE06": 1.715}, {"member": "7 layers", "note": "Its cut leaves two unlike faces.", "r²SCAN+rVV10": 2.287, "r²SCAN": 2.052, "PBEsol": 1.921, "LDA": 2.176, "one-shot HSE06": 1.935, "HSE06": 1.931}, {"member": "8 layers", "r²SCAN+rVV10": 2.064, "r²SCAN": 1.834, "PBEsol": 1.696, "LDA": 1.918, "one-shot HSE06": 1.717, "HSE06": 1.714}, {"member": "12 layers", "r²SCAN+rVV10": 2.064, "r²SCAN": 1.834, "PBEsol": 1.695, "LDA": 1.915, "one-shot HSE06": 1.716}], "agreement": {"margin": 0.02, "all methods": {"on_each_member's_sign": {"agree": 8, "disagree": 0}, "on_each_pair's_order": {"agree": 21, "disagree": 0, "too_close_to_tell": 7}}, "r²SCAN against r²SCAN+rVV10": {"on_each_member's_sign": {"agree": 8, "disagree": 0}, "on_each_pair's_order": {"agree": 21, "disagree": 0, "too_close_to_tell": 7}, "mean_difference": -0.227, "mean_absolute_difference_as_percent_of_the_mean_size": 10.6, "mean_absolute_difference_in_changes_between_members_as_percent_of_their_mean_size": 4.2}, "PBEsol against r²SCAN+rVV10": {"on_each_member's_sign": {"agree": 8, "disagree": 0}, "on_each_pair's_order": {"agree": 21, "disagree": 0, "too_close_to_tell": 7}, "mean_difference": -0.361, "mean_absolute_difference_as_percent_of_the_mean_size": 16.8, "mean_absolute_difference_in_changes_between_members_as_percent_of_their_mean_size": 5.7}, "LDA against r²SCAN+rVV10": {"on_each_member's_sign": {"agree": 8, "disagree": 0}, "on_each_pair's_order": {"agree": 21, "disagree": 0, "too_close_to_tell": 7}, "mean_difference": -0.131, "mean_absolute_difference_as_percent_of_the_mean_size": 6.1, "mean_absolute_difference_in_changes_between_members_as_percent_of_their_mean_size": 11.2}, "one-shot HSE06 against r²SCAN+rVV10": {"on_each_member's_sign": {"agree": 8, "disagree": 0}, "on_each_pair's_order": {"agree": 21, "disagree": 0, "too_close_to_tell": 7}, "mean_difference": -0.346, "mean_absolute_difference_as_percent_of_the_mean_size": 16.1, "mean_absolute_difference_in_changes_between_members_as_percent_of_their_mean_size": 2.8}, "HSE06 against r²SCAN+rVV10": {"on_each_member's_sign": {"agree": 7, "disagree": 0}, "on_each_pair's_order": {"agree": 17, "disagree": 0, "too_close_to_tell": 4}, "mean_difference": -0.349, "mean_absolute_difference_as_percent_of_the_mean_size": 16.2, "mean_absolute_difference_in_changes_between_members_as_percent_of_their_mean_size": 3.0}}}, {"quantity": "the film's energy over the compound's usual crystal, in meV per cation", "methods_and_checks": ["Single points, in VASP unless another code is named, on r²SCAN+rVV10 structures that the learned potential PET-MAD searched, at 0 K with static nuclei. One-shot HSE06 is HSE06's energy and levels on r²SCAN+rVV10's orbitals, without self-consistency. r²SCAN+rVV10's bare surface energies, as means over Wulff shapes, against 17 measured on oxides, nearly all by calorimetry on powders: 28% off on average (our mark is 25%), and 7 are too large in size; the changes between them are 79% off (mark 50%), and 37 of 49 go the right way. This missed our marks. The measurements disagree too: monoclinic ZrO2 has 3.45 J/m² by its heat of solution (Radha et al., 2009), and 1.93 by that of adsorbing water (Drazin and Castro, 2015). r²SCAN+rVV10's shifts of the outer atoms, against 18 from diffraction on TiO2, Al2O3, MgO and ZnO: 64% off on average (our mark is 40%), and 12 are too large in size; 16 of 18 have the right sign. This missed our marks. A search with twice the effort, from another seed, found a lower form, by over 0.02 J/m², in 0 of 40 bare films that keep their phase. The largest gain was 0.00 J/m², or 0% of their mean surface energy. The records give the forms so found, but a film with no such start may have missed as much."], "members": [{"member": "2 layers", "note": "A film that we count as having left this phase is 0.26 J/m² lower in r²SCAN+rVV10. Any faces with which it leaves its phase are passed over, so its faces needn't be those that it has at other thicknesses.", "r²SCAN+rVV10": 1641.1, "r²SCAN": 1460.0, "PBEsol": 1342.5, "LDA": 1529.3, "one-shot HSE06": 1352.2, "HSE06": 1349.8}, {"member": "3 layers", "note": "A film that we count as having left this phase is 0.61 J/m² lower in r²SCAN+rVV10. Any faces with which it leaves its phase are passed over, so its faces needn't be those that it has at other thicknesses. Its cut leaves two unlike faces.", "r²SCAN+rVV10": 1380.3, "r²SCAN": 1251.8, "PBEsol": 1185.6, "LDA": 1319.7, "one-shot HSE06": 1182.7, "HSE06": 1181.0}, {"member": "4 layers", "r²SCAN+rVV10": 879.6, "r²SCAN": 783.2, "PBEsol": 723.8, "LDA": 818.0, "one-shot HSE06": 732.7, "HSE06": 731.3}, {"member": "5 layers", "note": "Its cut leaves two unlike faces.", "r²SCAN+rVV10": 782.8, "r²SCAN": 702.9, "PBEsol": 658.1, "LDA": 745.2, "one-shot HSE06": 663.0, "HSE06": 661.5}, {"member": "6 layers", "r²SCAN+rVV10": 589.2, "r²SCAN": 524.0, "PBEsol": 484.4, "LDA": 547.3, "one-shot HSE06": 490.3, "HSE06": 489.4}, {"member": "7 layers", "note": "Its cut leaves two unlike faces.", "r²SCAN+rVV10": 559.5, "r²SCAN": 502.0, "PBEsol": 470.0, "LDA": 532.4, "one-shot HSE06": 473.6, "HSE06": 472.5}, {"member": "8 layers", "r²SCAN+rVV10": 441.9, "r²SCAN": 392.7, "PBEsol": 363.1, "LDA": 410.6, "one-shot HSE06": 367.7, "HSE06": 366.9}, {"member": "12 layers", "r²SCAN+rVV10": 294.5, "r²SCAN": 261.8, "PBEsol": 241.9, "LDA": 273.4, "one-shot HSE06": 244.9}], "agreement": {"margin": 3.0, "all methods": {"on_each_member's_sign": {"agree": 8, "disagree": 0}, "on_each_pair's_order": {"agree": 28, "disagree": 0}}, "r²SCAN against r²SCAN+rVV10": {"on_each_member's_sign": {"agree": 8, "disagree": 0}, "on_each_pair's_order": {"agree": 28, "disagree": 0}, "mean_difference": -86.3, "mean_absolute_difference_as_percent_of_the_mean_size": 10.5, "mean_absolute_difference_in_changes_between_members_as_percent_of_their_mean_size": 10.3}, "PBEsol against r²SCAN+rVV10": {"on_each_member's_sign": {"agree": 8, "disagree": 0}, "on_each_pair's_order": {"agree": 28, "disagree": 0}, "mean_difference": -137.0, "mean_absolute_difference_as_percent_of_the_mean_size": 16.7, "mean_absolute_difference_in_changes_between_members_as_percent_of_their_mean_size": 16.5}, "LDA against r²SCAN+rVV10": {"on_each_member's_sign": {"agree": 8, "disagree": 0}, "on_each_pair's_order": {"agree": 28, "disagree": 0}, "mean_difference": -49.1, "mean_absolute_difference_as_percent_of_the_mean_size": 6.0, "mean_absolute_difference_in_changes_between_members_as_percent_of_their_mean_size": 5.9}, "one-shot HSE06 against r²SCAN+rVV10": {"on_each_member's_sign": {"agree": 8, "disagree": 0}, "on_each_pair's_order": {"agree": 28, "disagree": 0}, "mean_difference": -133.0, "mean_absolute_difference_as_percent_of_the_mean_size": 16.2, "mean_absolute_difference_in_changes_between_members_as_percent_of_their_mean_size": 16.3}, "HSE06 against r²SCAN+rVV10": {"on_each_member's_sign": {"agree": 7, "disagree": 0}, "on_each_pair's_order": {"agree": 21, "disagree": 0}, "mean_difference": -146.0, "mean_absolute_difference_as_percent_of_the_mean_size": 16.3, "mean_absolute_difference_in_changes_between_members_as_percent_of_their_mean_size": 16.7}}}, {"quantity": "the film's gap, in eV", "methods_and_checks": ["Single points, in VASP unless another code is named, on r²SCAN+rVV10 structures that the learned potential PET-MAD searched, at 0 K with static nuclei. One-shot HSE06 is HSE06's energy and levels on r²SCAN+rVV10's orbitals, without self-consistency. The crystals' ionisation energies in HSE06, one-shot or self-consistent, against 9 from photoemission on oxides and GaN: 7% off on average (our mark is 10%), and 3 are too large in size; the changes between them are 71% off (mark 50%), and 24 of 27 go the right way. This missed our marks. A search with twice the effort, from another seed, found a lower form, by over 0.02 J/m², in 0 of 40 bare films that keep their phase. The largest gain was 0.00 J/m², or 0% of their mean surface energy. The records give the forms so found, but a film with no such start may have missed as much. One-shot gaps are wider than self-consistent ones by 10% in TiO2, 32% in CeO2, and within 5% of them in our other compounds that had both."], "members": [{"member": "2 layers", "note": "A film that we count as having left this phase is 0.26 J/m² lower in r²SCAN+rVV10. Any faces with which it leaves its phase are passed over, so its faces needn't be those that it has at other thicknesses.", "r²SCAN+rVV10": 4.03, "one-shot HSE06": 5.16, "HSE06": 5.06}, {"member": "3 layers", "note": "A film that we count as having left this phase is 0.61 J/m² lower in r²SCAN+rVV10. Any faces with which it leaves its phase are passed over, so its faces needn't be those that it has at other thicknesses. Its cut leaves two unlike faces.", "r²SCAN+rVV10": 3.24, "one-shot HSE06": 4.3, "HSE06": 4.19}, {"member": "4 layers", "r²SCAN+rVV10": 4.02, "one-shot HSE06": 5.2, "HSE06": 5.07}, {"member": "5 layers", "note": "Its cut leaves two unlike faces.", "r²SCAN+rVV10": 4.02, "one-shot HSE06": 5.22, "HSE06": 5.1}, {"member": "6 layers", "r²SCAN+rVV10": 3.99, "one-shot HSE06": 5.17, "HSE06": 5.05}, {"member": "7 layers", "note": "Its cut leaves two unlike faces.", "r²SCAN+rVV10": 3.96, "one-shot HSE06": 5.16, "HSE06": 5.04}, {"member": "8 layers", "r²SCAN+rVV10": 3.98, "one-shot HSE06": 5.17, "HSE06": 5.04}, {"member": "12 layers", "r²SCAN+rVV10": 3.98, "one-shot HSE06": 5.17}], "agreement": {"margin": 0.05, "all methods": {"on_each_member's_sign": {"agree": 8, "disagree": 0}, "on_each_pair's_order": {"agree": 8, "disagree": 0, "too_close_to_tell": 20}}, "one-shot HSE06 against r²SCAN+rVV10": {"on_each_member's_sign": {"agree": 8, "disagree": 0}, "on_each_pair's_order": {"agree": 8, "disagree": 0, "too_close_to_tell": 20}, "mean_difference": 1.17, "mean_absolute_difference_as_percent_of_the_mean_size": 29.9, "mean_absolute_difference_in_changes_between_members_as_percent_of_their_mean_size": 23.0}, "HSE06 against r²SCAN+rVV10": {"on_each_member's_sign": {"agree": 7, "disagree": 0}, "on_each_pair's_order": {"agree": 7, "disagree": 0, "too_close_to_tell": 14}, "mean_difference": 1.04, "mean_absolute_difference_as_percent_of_the_mean_size": 26.8, "mean_absolute_difference_in_changes_between_members_as_percent_of_their_mean_size": 19.8}}}, {"quantity": "the crystal's ionisation energy through the film's faces, as their mean, in eV", "methods_and_checks": ["Single points, in VASP unless another code is named, on r²SCAN+rVV10 structures that the learned potential PET-MAD searched, at 0 K with static nuclei. One-shot HSE06 is HSE06's energy and levels on r²SCAN+rVV10's orbitals, without self-consistency. The crystals' ionisation energies in HSE06, one-shot or self-consistent, against 9 from photoemission on oxides and GaN: 7% off on average (our mark is 10%), and 3 are too large in size; the changes between them are 71% off (mark 50%), and 24 of 27 go the right way. This missed our marks. A search with twice the effort, from another seed, found a lower form, by over 0.02 J/m², in 0 of 40 bare films that keep their phase. The largest gain was 0.00 J/m², or 0% of their mean surface energy. The records give the forms so found, but a film with no such start may have missed as much. One-shot gaps are wider than self-consistent ones by 10% in TiO2, 32% in CeO2, and within 5% of them in our other compounds that had both."], "members": [{"member": "2 layers", "note": "A film that we count as having left this phase is 0.26 J/m² lower in r²SCAN+rVV10. Any faces with which it leaves its phase are passed over, so its faces needn't be those that it has at other thicknesses.", "r²SCAN+rVV10": 7.57, "one-shot HSE06": 8.31, "HSE06": 8.33}, {"member": "3 layers", "note": "A film that we count as having left this phase is 0.61 J/m² lower in r²SCAN+rVV10. Any faces with which it leaves its phase are passed over, so its faces needn't be those that it has at other thicknesses. Its cut leaves two unlike faces.", "r²SCAN+rVV10": 7.4, "one-shot HSE06": 8.14, "HSE06": 8.13}, {"member": "4 layers", "r²SCAN+rVV10": 7.83, "one-shot HSE06": 8.57, "HSE06": 8.58}, {"member": "5 layers", "note": "Its cut leaves two unlike faces.", "r²SCAN+rVV10": 7.72, "one-shot HSE06": 8.45, "HSE06": 8.45}, {"member": "6 layers", "r²SCAN+rVV10": 7.83, "one-shot HSE06": 8.56, "HSE06": 8.57}, {"member": "7 layers", "note": "Its cut leaves two unlike faces.", "r²SCAN+rVV10": 7.71, "one-shot HSE06": 8.45, "HSE06": 8.44}, {"member": "8 layers", "r²SCAN+rVV10": 7.82, "one-shot HSE06": 8.56, "HSE06": 8.56}, {"member": "12 layers", "r²SCAN+rVV10": 7.81, "one-shot HSE06": 8.54}], "agreement": {"margin": 0.05, "all methods": {"on_each_member's_sign": {"agree": 8, "disagree": 0}, "on_each_pair's_order": {"agree": 21, "disagree": 0, "too_close_to_tell": 7}}, "one-shot HSE06 against r²SCAN+rVV10": {"on_each_member's_sign": {"agree": 8, "disagree": 0}, "on_each_pair's_order": {"agree": 21, "disagree": 0, "too_close_to_tell": 7}, "mean_difference": 0.736, "mean_absolute_difference_as_percent_of_the_mean_size": 9.5, "mean_absolute_difference_in_changes_between_members_as_percent_of_their_mean_size": 3.2}, "HSE06 against r²SCAN+rVV10": {"on_each_member's_sign": {"agree": 7, "disagree": 0}, "on_each_pair's_order": {"agree": 17, "disagree": 0, "too_close_to_tell": 4}, "mean_difference": 0.74, "mean_absolute_difference_as_percent_of_the_mean_size": 9.6, "mean_absolute_difference_in_changes_between_members_as_percent_of_their_mean_size": 7.3}}}, {"quantity": "the mean surface stress, in N/m", "methods_and_checks": ["Single points, in VASP unless another code is named, on r²SCAN+rVV10 structures that the learned potential PET-MAD searched, at 0 K with static nuclei. One-shot HSE06 is HSE06's energy and levels on r²SCAN+rVV10's orbitals, without self-consistency. It hasn't been checked against measurements. A search with twice the effort, from another seed, found a lower form, by over 0.02 J/m², in 0 of 40 bare films that keep their phase. The largest gain was 0.00 J/m², or 0% of their mean surface energy. The records give the forms so found, but a film with no such start may have missed as much."], "members": [{"member": "2 layers", "note": "A film that we count as having left this phase is 0.26 J/m² lower in r²SCAN+rVV10. Any faces with which it leaves its phase are passed over, so its faces needn't be those that it has at other thicknesses.", "r²SCAN+rVV10": -0.52}, {"member": "3 layers", "note": "A film that we count as having left this phase is 0.61 J/m² lower in r²SCAN+rVV10. Any faces with which it leaves its phase are passed over, so its faces needn't be those that it has at other thicknesses. Its cut leaves two unlike faces.", "r²SCAN+rVV10": 0.23}, {"member": "4 layers", "r²SCAN+rVV10": 0.04}, {"member": "5 layers", "note": "Its cut leaves two unlike faces.", "r²SCAN+rVV10": 1.71}, {"member": "6 layers", "r²SCAN+rVV10": 0.11}, {"member": "7 layers", "note": "Its cut leaves two unlike faces.", "r²SCAN+rVV10": 1.72}, {"member": "8 layers", "r²SCAN+rVV10": 0.14}, {"member": "12 layers", "r²SCAN+rVV10": 0.12}]}]}